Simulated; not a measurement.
{"formula": "EuAl2Si2", "space_group": "P-3m1", "property": "electric field gradients and quadrupole couplings", "method": {"name": "r²SCAN", "program": "dft", "known_error": "In our tests on 74 crystals, none a known magnet or with a U, 83 quadrupole couplings lay typically 10% from the measured ones, but small ones can be far off, and in four salts with nearly degenerate d orbitals Fe's Mössbauer splittings were mostly 1.6 to 3 times too large."}, "notes": ["The gradients are for atoms at rest. Vzz is the tensor's principal value of largest size. A coupling is the size of eQVzz/h, for the isotope's tabulated quadrupole moment Q (Stone, IAEA, INDC(NDS)-0833, 2021).", "Spin–orbit coupling is left out, which can move the gradients at and beside Eu. In our tests it moved some heavy elements' by next to nothing, and Bi's in Bi₂Se₃ by over half.", "We haven't compared a gradient at Eu with measurement, so the known error doesn't cover it.", "The gradients are those of the magnetic state, whose order, uneven filling of the orbitals or slight distortion can give a site a gradient or an asymmetry that the structure's symmetry forbids. Where it makes a site's atoms differ, the largest is given. An NQR line leaves out the hyperfine field of that order, which would split it.", "The remaining notes are on the crystal's structure and ground state.", "r²SCAN puts Eu's filled 4f levels too high, which narrows the gap of a compound of divalent Eu or closes it, and its volume can be 5% too small.", "r²SCAN can choose the wrong magnetic order in a metal."], "caution": "Some of these results are doubtful; see the notes after them.", "values": {"sites": {"Eu": {"Vzz_1e21_V_per_m2": 0.44, "asymmetry": 0.0, "isotope": "151Eu", "quadrupole_coupling_size_MHz": 9.65, "highest_NQR_line_MHz": 2.9}, "Al": {"Vzz_1e21_V_per_m2": 0.02}, "Si": {"Vzz_1e21_V_per_m2": -0.34, "asymmetry": 0.0}}}, "structure": {"cell": {"a": 4.178, "c": 7.094}, "sites": [["Eu", "1a", 0, 0, 0], ["Al", "2d", "1/3", "2/3", 0.3693], ["Si", "2d", "1/3", "2/3", 0.7317]], "relaxed_in": "r²SCAN", "starting_structure": "a measured one from the Crystallography Open Database"}, "ground_state": {"method": "r²SCAN", "program": "dft", "energy_above_hull_meV_per_atom": 0, "magnetic_order": "ferromagnetic", "kind_of_order_is_decided_in_this_method": false}, "notes_on_the_results": {"notes": ["By Löwdin's projections, Al's p orbital along the axis of Vzz holds 0.65 electrons, and the two across it 0.63 each on average. These counts move charge from anions to cations, so they compare only between sites with like neighbours, and to about 0.03 electron. In our tests an imbalance of under 0.2 electron followed the gradient poorly.", "At Eu and Si, a coarser mesh of k-points may change the gradient by up to a quarter, or by 0.04 × 10²¹ V/m² where it is small.", "At Al the asymmetry comes out as 0.00, with Vzz along c (towards a neighbouring Si), and 27Al's coupling and highest NQR line as 0.067 and 0.02 MHz. Only Vzz is given as a value, and it shows only that the gradient is near zero, since in a metal so small a one may be mostly the k-mesh's noise.", "The remaining notes are on the crystal's structure and ground state.", "Learned potentials relaxed some other structures of this formula and put them higher, and DFT didn't calculate them, so one may still be lower.", "The magnetic order is undecided, since the lowest states are too close to rank with confidence."]}, "run_times": {"this_property": ["r²SCAN single point with electric field gradients, 2 runs (5 atoms, spin-polarised): 16 s (2,025 k-points) and 38 s (4,500 k-points) on 16 vCPUs (AMD EPYC).", "r²SCAN single point (5 atoms, 1,176 k-points, spin-polarised): 33 s on 4 vCPUs (AMD EPYC).", "Together these used 17 vCPU-minutes."]}}